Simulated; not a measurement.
{"formula": "ScZrAu2", "space_group": "P4/mmm", "property": "plasma frequency and Fermi velocity", "method": {"name": "r²SCAN", "program": "The DFT code and BoltzTraP2 26.3.1", "known_error": "In our tests on 28 metals, its plasma frequencies missed the measured ones by 13% in the median and were mostly too high, most of all in the magnets Fe and FeSn, at 1.7 and 2.6 times the measured."}, "notes": ["BoltzTraP2 interpolated the bands from 252 irreducible k-points. The sums over the Fermi surface are at 300 K, without spin–orbit coupling. The plasma frequency is Drude's, unscreened. All electrons are taken to have one mean free path λ, which isn't calculated. Correlations that make electrons heavier are left out.", "These are the figures of the magnetic order that is given, and can change much with that order.", "The remaining notes are on the crystal's structure and ground state.", "r²SCAN can give a metal moments that are too large, or that the real one lacks, and can choose the wrong order."], "caution": "The crystal's structure or ground state is in some doubt; see the notes after the results.", "structure": {"cell": {"a": 3.315, "c": 7.135}, "sites": [["Sc", "1a", 0, 0, 0], ["Zr", "1b", 0, 0, 0.5], ["Au", "2h", 0.5, 0.5, 0.2318]], "relaxed_in": "r²SCAN", "starting_structure": "a calculated one from the Alexandria database"}, "values": {"plasma_frequency_eV": 4.68, "rms_fermi_velocity_1e5_m_per_s": 5.15, "resistivity_times_mean_free_path_1e-16_ohm_m2": 12.5, "lowest_plasma_frequency_eV": 3.11, "highest_plasma_frequency_eV": 5.29, "resistivity_times_mean_free_path_along_best_axis_1e-16_ohm_m2": 9.88, "resistivity_times_mean_free_path_along_worst_axis_1e-16_ohm_m2": 27.1, "spin_polarisation_of_current_percent": -1}, "ground_state": {"method": "r²SCAN", "program": "dft", "energy_above_hull_meV_per_atom": 43, "magnetic_order": "ferromagnetic", "kind_of_order_is_decided_in_this_method": false}, "notes_on_the_results": {"notes": ["The plasma frequency is 5.29 eV in the ab plane and 3.11 along c, with a root mean square of 4.68.", "The resistivity times λ is 9.88 × 10⁻¹⁶ Ω m² in the ab plane and 27.1 along c, with a harmonic mean of 12.5.", "The mean plasma frequency is 3.29 eV for the majority spin and 3.32 eV for the minority spin, which add in squares. In these sums the two spins have 0.36 and 0.26 states per eV and atom, with root-mean-square velocities of 4.76 and 5.65 × 10⁵ m/s. With one relaxation time, the current's spin polarisation is 1%, in favour of the minority spin.", "The remaining notes are on the crystal's structure and ground state.", "Another structure of this formula, one built by analogy with a form of ScZrSi₂, in space group Amm2, lies 30 meV per atom below the crystal.", "The magnetic order is undecided, since the lowest states are too close to rank with confidence."]}, "run_times": {"this_property": ["r²SCAN single point with band energies, 3 runs (4 atoms, 2,700 k-points, spin-polarised): from 13 s (bands at 320 k-points) to 15 s (bands at 105 k-points) on 16 vCPUs, summing to 42 s.", "BoltzTraP2, band interpolation and Boltzmann transport, 2 runs (4 atoms, 9 bands): 14 s (252 irreducible k-points) and 16 s (105 irreducible k-points) on 4 vCPUs (AMD EPYC).", "Together these used 13 vCPU-minutes."]}}